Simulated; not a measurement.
{"film": "amorphous In–Ga–Zn oxide (In:Ga:Zn = 3:2:1)", "defect": "one H in an oxygen vacancy", "series": "Single H atoms in oxygen vacancies in amorphous In–Ga–Zn oxide (In:Ga:Zn = 3:2:1), from site to site", "method": "Plane-wave PAW DFT in our DFT code, at the one k-point (¼, ¼, ¼) and at the film's own fixed lattice. r²SCAN found the structures, with the middle of a smooth cutoff at 330 eV in the searches and then at 540 eV. HSE06, DD-PBE0 and HISS are single points at those structures, at 510 eV. DD-PBE0 has 1/ε∞ = 0.267 of exact exchange, by the film's calculated ε∞, and HISS is a double range-separated hybrid. An even number of electrons was relaxed without spin, and then tested for a lower magnetic state in r²SCAN, but in the hybrids only at saddles with a narrow gap. \"HSE06, relaxed\" is no single point, but has each structure converged again in HSE06. At each charge DFT relaxed starting structures about the site, and for a full shell that stayed there a learned potential proposed more. The lowest form at the site was taken, which needn't be the lowest in the cell. Where hops were searched, it then settled, step by step, into any lower minimum that it reaches with its electrons kept, either over less than 0.2 eV or, if that minimum is no hop away, by a way no higher than its lowest hop. Values are for the settled form unless they say otherwise. Only forms with the H on metal were searched, and a hydroxyl beside trapped electrons may lie lower. Further electrons count as the defect's if a metal within 4.2 Å of the H has a good share of them, so their trap may be a new bond beside it. Some starts at −1 moved metals or an O by 1 to 3 Å to make room for one, and how fast such a form arises is unknown. The learned potential followed up only the first round of those starts, and only where that gave a new or lower form. A formation energy has the Fermi level at the conduction edge, counts O from ½O₂ and H from ½H₂ at rest, and has Kumagai and Oba's correction for a charge's images. A level (q/q′) is the Fermi level at which those charges tie. Levels are counted from the same method's conduction edge in the perfect cell, with its atoms at rest, so a negative one is in the gap and a positive one in the band. That edge is at Γ, from a 2×2×2 mesh. Electrons that spread over more than a quarter of the atoms are the band's, and give no value. Atoms' shares and charges, lengths and harmonic wavenumbers are r²SCAN's. A free energy adds the ideal gas and three modes for each atom that comes or goes, and no other change in the film's vibrations or edges. To see whether the glass itself had relaxed, each full shell's form was undone, with any missing O put back in the best of up to 25 holes. A form one hop away wasn't, and may include such a gain. It's the end of one of the lowest few hops, and others may end lower. In, Ga and Zn count as bonded to O within 2.65, 2.35 and 2.5 Å, and to H within 2.45, 2.2 and 2.25. A bond to O is broken or made if it passes that by 0.15 Å on both sides. Coordinates are in Å from the O, the vacant site, the H or the middle of two H.", "film's_making": "The film is modelled by 8 cubic, periodic and stoichiometric cells of 174 atoms, with no surface and no hydrogen of their own. A learned potential cooled each from a melt, at 10 K/ps from 1,900 to 700 K, at no pressure. r²SCAN relaxed the cells to zero pressure, though a cube keeps a shear stress of about 1 GPa, and aged them: it put a vacancy (neutral, and +2) or a proton at each O, or a hydride beside each metal atom, relaxed, undid that and relaxed again, and kept any form that was over 0.04 eV lower with no O–O or metal–metal bond. A wider search can still find lower ones. A sputtered or ALD film isn't made so, and its structure may differ.", "known_errors": "At 34 sites r²SCAN's search was repeated with twice the effort and another seed. Of their 60 forms, 49 kept their energy within 0.05 eV. Seven came out lower, by up to 0.4 eV (about 30% of r²SCAN's gap), and four higher, by up to 0.75. Forms in five compositions were relaxed again in cells eight times as large, in r²SCAN at the lower cutoff and with no new search. Some bare vacancies then gave their electrons to the band, and fell by 0.4 to 1.5 eV (30% of r²SCAN's gap or more), so the small cell can hold forms that a film wouldn't. They were all three neutral ones whose filled level lay within 0.3 eV of the conduction edge, three of 13 from there to 0.7, and seven of nine at +1 within 0.6, but none of 13 deeper forms. With electrons kept at the defect, 39 levels moved by 0.05 eV (root mean square; 4% of that gap), and 81 formation energies by 0.06, but 20 others, in which more than five atoms move over 0.5 Å, by 0.18 (15%). At the same structures, 16 r²SCAN levels differed in VASP by 0.04 eV, and 40 formation energies by 0.07 (root mean squares; 3 and 5% of the gap). From each method's conduction edge, 29 levels lay on average 0.57 eV higher in r²SCAN than in the RPA with G₀W₀'s edge, and 0.40 higher in HSE06 (19 and 14% of G₀W₀'s gap). DD-PBE0's and HISS's differed from the RPA's by 2 and 5% of it (root mean squares), though their gaps are 17% wider. Those tests were made before starts that rearrange the film were added at −1. With about twice the starts, that form's energy then stayed within 0.05 eV at 11 of 16 sites, fell at two, by up to 0.7 eV (about half of r²SCAN's gap), and rose at three, by up to 0.5. In cells eight times as large, 20 forms with two electrons trapped beside one H were relaxed again too. Five of the nine whose filled level lay over r²SCAN's conduction edge or within 0.3 eV of it gave them to the band, but none of 11 deeper ones. With their electrons kept, their levels moved by 0.05 eV (root mean square; 3% of r²SCAN's gap). ", "lab_check": "We found no measured thermodynamic level or formation energy of this defect in an amorphous film, so those and their trends with composition are unchecked. In crystalline ZnO, r²SCAN makes H on an O site a shallow donor, as is observed. Five of hydrogen's harmonic wavenumbers in crystalline ZnO and In₂O₃ were 5.3% from measured ones in r²SCAN (root mean square, with the stretches' anharmonicity taken out), which just misses our bar of 5%. This defect's two were 8% low and 5% high. HSE06's gap of amorphous InGaZnO₄ is 21% under measured ones, and DD-PBE0's and HISS's are 8 to 9% over.", "cell": {"atoms": "In36 Ga24 Zn12 O102", "side_Å": 13.03, "film's_density_g/cm³": 6.15}, "site": "cell 4, site 122 (In3Ga), an O that was chosen at random, apart from its cell's others", "that_O_in_the_perfect_film": {"its_metals_(and_how_many_O_each_has)": "Ga at 1.97 Å (5 O), In at 2.12 Å (6 O), In at 2.19 Å (6 O), In at 2.22 Å (6 O)", "Bader_charge_e": -1.29, "electron's_potential_energy_over_the_mean_at_O_eV": 0.03, "atoms_within_3.5_Å_xyz": "O 0.00 0.00 0.00; Ga 1.67 -1.05 0.00; In -0.28 1.18 -1.74; In -1.41 -1.60 -0.51; In -1.38 1.03 1.39; O 0.80 -2.01 -1.40; O -1.99 -0.06 -2.03; O 1.67 -1.62 1.77; O -1.91 2.21 -0.38; O 2.92 0.24 -0.37; O -2.95 -0.32 0.36; O 1.12 2.70 -1.12; O -0.88 -2.82 1.06; O -0.62 0.08 3.09; O -0.21 2.58 2.02; O 2.21 1.15 2.39"}, "cell's_gap_eV": {"r²SCAN": 1.33, "HSE06": 2.38, "DD-PBE0": 3.24, "HISS": 3.36, "HSE06, relaxed": 2.49}, "calculated_static_permittivity_in_the_correction": 14.0, "charges": [{"charge": "+1", "starting_structures": "26", "hydrogen_is": "H on metal", "hydrogen": [{"nearest_O_Å": 2.61, "its_metals": "In at 1.93 Å (5 O), In at 2.22 Å (5 O), In at 2.23 Å (5 O)", "Bader_charge_e": -0.48}], "from_the_chosen_site_Å": 0.23, "film's_change": {"furthest_move": "O by 0.85 Å", "move_over_0.5_Å": "1 O", "bonds_broken": "1 In–O", "bonds_made": "1 Ga–O"}, "atoms_within_3.5_Å_xyz": "H 0.00 0.00 0.00; In -0.11 1.02 -1.64; In -1.33 0.93 1.52; In -1.30 -1.75 -0.46; Ga 2.15 -1.44 -0.04; O 0.90 -2.10 -1.26; O -1.79 -0.24 -1.95; O -1.77 2.07 -0.29; O 1.61 -1.61 1.67; O -2.80 -0.44 0.43; O 1.28 2.51 -1.02; O -0.52 -0.11 3.10; O 3.14 0.06 -0.35; O -0.03 2.37 2.10; O -0.86 -2.91 1.15; Ga -3.22 0.96 -0.83", "H's_wavenumbers_cm⁻¹": [1170, 874, 778], "formation_energy_eV": {"r²SCAN": 3.05, "HSE06": 3.07, "DD-PBE0": 3.46, "HISS": 3.79, "HSE06, relaxed": 3.15}, "of_which_the_images'_correction_in_r²SCAN_eV": 0.07, "a_lower_form_one_hop_away": {"hop": "from H on metal to a hydroxyl", "barrier_in_r²SCAN_eV": 1.37, "formation_energy_eV": {"r²SCAN": 2.67, "HSE06": 2.68, "DD-PBE0": 3.12, "HISS": 3.68, "HSE06, relaxed": 2.73}}, "to_add_for_a_free_energy_eV": {"note": "Those two gases can't be in equilibrium together. In H₂, water sets a far lower potential for O, which wasn't calculated."}}, {"charge": "0", "starting_structures": "11, of which 7 gave electrons to the conduction band", "hydrogen_is": "H on metal", "hydrogen": [{"nearest_O_Å": 2.599, "its_metals": "In at 1.99 Å (4 O), In at 2.13 Å (5 O), In at 2.19 Å (4 O)", "Bader_charge_e": -0.47}], "trapped_electrons": {"of_the_highest_filled_level": "In with 4 O has 26% (and gains 0.53 e)"}, "from_the_chosen_site_Å": 0.25, "film's_change": {"furthest_move": "O by 1.97 Å", "move_over_0.5_Å": "3 O and 1 In", "bonds_broken": "4 In–O", "bonds_made": "1 In–O"}, "trapped_electrons'_Kohn–Sham_level_eV": {"r²SCAN": 0.1, "HSE06": -0.36, "DD-PBE0": -1.13, "HISS": -0.9, "HSE06, relaxed": -0.44}, "formation_energy_eV": {"r²SCAN": 5.25, "HSE06": 4.95, "DD-PBE0": 4.98, "HISS": 5.22, "HSE06, relaxed": 4.93}}, {"charge": "−1", "starting_structures": "103, of which 65 gave electrons to the conduction band, 7 went to another place or bonding and 6 trapped their charge elsewhere in the film", "hydrogen_is": "H on metal", "hydrogen": [{"nearest_O_Å": 2.606, "its_metals": "In at 2.06 Å (5 O), In at 2.09 Å (5 O), In at 2.21 Å (5 O)", "Bader_charge_e": -0.52}], "trapped_electrons": {"of_the_highest_filled_level": "Ga with 4 O has 22% (and gains 0.65 e), In with 4 O has 19% (and gains 0.51 e)", "closest_of_those_metals": "Ga–In at 2.74 Å, against 3.78 in the perfect film"}, "from_the_chosen_site_Å": 0.12, "film's_change": {"furthest_move": "O by 1.49 Å", "move_over_0.5_Å": "3 O, 2 In and 1 Ga", "bonds_broken": "3 In–O and 1 Ga–O", "bonds_made": "3 In–O"}, "atoms_within_3.5_Å_xyz": "H 0.00 0.00 0.00; In -0.09 1.06 -1.76; In -1.11 -1.71 -0.45; In -1.42 0.96 1.39; Ga 2.16 -1.39 0.12; O 0.99 -2.19 -1.00; O -1.83 1.78 -0.56; O -0.72 -0.76 -2.54; O -2.74 -0.49 0.44; O 1.75 -1.60 1.89; O 3.06 0.15 -0.33; O 1.23 2.62 -1.05; O -0.55 0.03 3.05; O -0.79 -2.81 1.27; O -0.27 2.51 2.01; O 2.27 1.13 2.38", "H's_wavenumbers_cm⁻¹": [1002, 953, 813], "trapped_electrons'_Kohn–Sham_level_eV": {"r²SCAN": -0.37, "HSE06": -0.95, "DD-PBE0": -1.73, "HISS": -1.5, "HSE06, relaxed": -1.1}, "formation_energy_eV": {"r²SCAN": 5.16, "HSE06": 4.7, "DD-PBE0": 4.36, "HISS": 4.61, "HSE06, relaxed": 4.63}, "of_which_the_images'_correction_in_r²SCAN_eV": 0.1, "to_add_for_a_free_energy_eV": {"note": "Those two gases can't be in equilibrium together. In H₂, water sets a far lower potential for O, which wasn't calculated."}}], "level_(+1/−1)_from_the_conduction_edge_eV": {"r²SCAN": 1.05, "HSE06": 0.82, "DD-PBE0": 0.45, "HISS": 0.41, "HSE06, relaxed": 0.74}, "that_level_with_the_lower_forms_one_hop_away_eV": {"r²SCAN": 1.24, "HSE06": 1.01, "DD-PBE0": 0.62, "HISS": 0.47, "HSE06, relaxed": 0.95}, "stable_charge_at_the_conduction_edge,_before_any_hop": {"r²SCAN": "+1", "HSE06": "+1", "DD-PBE0": "+1", "HISS": "+1", "HSE06, relaxed": "+1"}, "those_methods_agree_on_it": true, "formation_energy_of_this_site's_vacancy_with_no_H,_before_any_settling_elsewhere,_by_charge_eV": {"+2": {"r²SCAN": 3.36, "HSE06": 3.53, "DD-PBE0": 4.31, "HISS": 4.7, "HSE06, relaxed": 3.64}, "0": {"r²SCAN": 3.84, "HSE06": 3.69, "DD-PBE0": 3.77, "HISS": 4.31, "HSE06, relaxed": 3.69}}, "energy_of_filling_it_from_H₂,_for_each_H,_with_electrons_at_the_conduction_edge_eV": {"from charge 0 to +1": {"r²SCAN": -0.8, "HSE06": -0.62, "DD-PBE0": -0.3, "HISS": -0.51, "HSE06, relaxed": -0.54}, "from charge +2 to +1": {"r²SCAN": -0.31, "HSE06": -0.47, "DD-PBE0": -0.85, "HISS": -0.9, "HSE06, relaxed": -0.49}}, "notes": ["At charge 0, in r²SCAN, HSE06 and relaxed HSE06, the highest filled level lies over the conduction edge or within 0.6 eV of it, so in a larger cell the band may take its electrons."], "note_on_the_runs": "A run of rough relaxations has up to four, with the time of all and the steps of the longest.", "run_times": ["rough r²SCAN relaxations of a search, in our DFT code, 12 runs (174 atoms): 77 to 345 s each on 8 vCPUs (AMD EPYC).", "relaxations with a learned potential, and not DFT (174 atoms): 7 s on one shared H100.", "rough r²SCAN relaxations of a search, in our DFT code, 54 runs (174 atoms): 74 to 1,861 s each on 4 vCPUs (AMD EPYC, AMD EPYC 9755, Intel Xeon).", "r²SCAN relaxation and single point, in our DFT code, 5 runs (174 atoms): 186 to 609 s each on 8 vCPUs (AMD EPYC, AMD EPYC 9755, Intel Xeon).", "single points in HSE06, DD-PBE0, HISS, with the search for lower states, in our DFT code, 3 runs (174 atoms): 55 to 112 s each on one H100.", "HSE06 relaxation and single point, in our DFT code, 3 runs (174 atoms): 23 to 48 s each on one H100.", "single points in HSE06, DD-PBE0, HISS, with the search for lower states, in our DFT code (174 atoms): 634 s on 16 vCPUs (AMD EPYC).", "HSE06 relaxation and single point, in our DFT code (174 atoms): 416 s on 16 vCPUs (AMD EPYC).", "r²SCAN force constants by finite differences, in our DFT code, 3 runs (174 atoms): 173 to 409 s each on 8 vCPUs (AMD EPYC, AMD EPYC 9755, Intel Xeon).", "the molecule O₂ in each method, in our DFT code (2 atoms): 291 s on 8 vCPUs (AMD EPYC).", "the molecule H₂ in each method, in our DFT code (2 atoms): 179 s on 8 vCPUs (AMD EPYC).", "rough r²SCAN relaxations of a search, in our DFT code (174 atoms): 7 s on one H200.", "r²SCAN relaxation and single point, in our DFT code (174 atoms): 12 s on one H200.", "single points in HSE06, DD-PBE0, HISS, with the search for lower states, in our DFT code (174 atoms): 38 s on one H200.", "HSE06 relaxation and single point, in our DFT code (174 atoms): 21 s on one H200.", "single points in r²SCAN, HSE06, DD-PBE0, HISS, with the search for lower states, in our DFT code (174 atoms): 120 s on one H200.", "single points in HSE06, with the search for lower states, in our DFT code (174 atoms): 36 s on one H200."]}